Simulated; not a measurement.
{"formula": "LiBi3O4I2", "space_group": "Amm2", "property": "spin–orbit splittings at the band edges", "method": {"name": "r²SCAN with spin–orbit coupling", "program": "dft", "known_error": "In our tests on 11 semiconductors with no atom heavier than tellurium, r²SCAN's split-off energies were typically 5% under the measured ones (in Carrier and Wei, arXiv:cond-mat/0403409), while its gaps are usually too narrow, and its spin splittings have had only one test against measurement (Sakano et al., arXiv:1205.3005)."}, "notes": ["The bands, and so the gap, were made self-consistent with spin–orbit coupling, with no atom moved.", "Coordinates of k are in the reciprocal axes of the conventional cell.", "The remaining notes are on the crystal's structure and ground state.", "With spin–orbit coupling a gap in r²SCAN is usually too narrow, so it needn't be nearer the real one than the gap without."], "caution": "The crystal's structure or ground state is in some doubt; see the notes after the results.", "values": {"r²SCAN_gap_without_the_coupling_eV": 2.25, "r²SCAN_gap_with_the_coupling_eV": 1.53, "valence_top_at": "near k = (0.5, 0.5, 0)", "conduction_bottom_at": "near k = (0.06, 0, 1)", "valence_spin_splitting_meV": 8, "conduction_spin_splitting_meV": 240, "conduction_spin_splitting_coefficient_α_eV_Å": 1.8}, "structure": {"cell": {"a": 5.593, "b": 5.601, "c": 13.442}, "sites": [["Li", "2a", 0, 0, 0], ["Bi", "2a", 0, 0, 0.3727], ["Bi", "2b", 0.5, 0, 0.5403], ["Bi", "2b", 0.5, 0, 0.8749], ["O", "8f", 0.2536, 0.2456, 0.456], ["I", "2a", 0, 0, 0.7148], ["I", "2b", 0.5, 0, 0.2056]], "relaxed_in": "r²SCAN", "starting_structure": "a calculated one from the Materials Project"}, "ground_state": {"method": "r²SCAN", "program": "dft", "energy_above_hull_meV_per_atom": 0, "magnetic_order": "none"}, "notes_on_the_results": {"notes": ["Without the coupling, neither edge is a threefold level that lies clear of the other bands, so no split-off energy is given.", "Spins at the valence edge: the band's two branches lie 7.7 meV apart. The edge is a valley away from the k-points at which time reversal makes them meet, so it has no linear coefficient. Of such points the band comes nearest to the edge at the zone-boundary point k = (0.5, 0.5, 0.5), 4.0 meV lower, near which its branches part by 2αk, with α of 0.08 eV Å along [1 0 0], under 0.05 along [0 3 1], and next to nothing at right angles to both.", "Spins at the conduction edge: the band's two branches lie 243 meV apart. The edge lies 0.070 Å⁻¹ from the zone-boundary point k = (0, 0, 1), where time reversal makes them meet, and 72 meV lower than the band there. Near that point they part by 2αk, with a linear coefficient α of 1.84 eV Å along [1 0 0], 1.55 along [0 1 0], and next to nothing at right angles to both. The spins circle round the point at right angles to k, in Rashba's pattern. Their component along any one axis makes up at most 82% of their squared length, with each direction of k weighted by its splitting squared. But the spin–orbit field that splits the branches keeps less to one axis than the spins do, since they follow it more fully along some axes than along others. The field's share, which is the largest α² over the sum of α² along α's three principal axes, is 59%, and counts as the overall share. Rashba's pattern makes up 89% of the spins' squared length, with the same weights.", "The remaining notes are on the crystal's structure and ground state.", "The competing phase LiI in space group P6_3mc has its ions in tetrahedra, and isn't the usual form, which is rock salt.", "Without spin–orbit coupling, a wide gap in r²SCAN of an oxide of Bi is typically within about 10% of the measured edge of absorption."]}, "run_times": {"this_property": ["r²SCAN+SOC single point with band energies (10 atoms, 48 k-points, with a search for the band edges over many further k-points): 26 s on 16 vCPUs (AMD EPYC)."]}}